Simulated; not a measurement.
{"formula": "FeRhGe2", "space_group": "Pmc2_1", "property": "plasma frequency and Fermi velocity", "method": {"name": "r²SCAN", "program": "The DFT code and BoltzTraP2 26.3.1", "known_error": "In our tests on 28 metals, its plasma frequencies missed the measured ones by 13% in the median and were mostly too high, most of all in the magnets Fe and FeSn, at 1.7 and 2.6 times the measured."}, "notes": ["BoltzTraP2 interpolated the bands from 411 irreducible k-points. The sums over the Fermi surface are at 300 K, without spin–orbit coupling. The plasma frequency is Drude's, unscreened. All electrons are taken to have one mean free path λ, which isn't calculated. Correlations that make electrons heavier are left out.", "These are the figures of the magnetic order that is given, and can change much with that order.", "The remaining notes are on the crystal's structure and ground state.", "r²SCAN puts the magnetic metals Cr, Fe and Co too low in energy beside many of their compounds, so one that has been made can seem unstable, most of all where that element is among its competing phases.", "r²SCAN can give a metal moments that are too large, or that the real one lacks, and can choose the wrong order."], "structure": {"cell": {"a": 3.378, "b": 6.278, "c": 5.589}, "sites": [["Fe", "2a", 0, 0.0475, 0], ["Rh", "2b", 0.5, 0.4369, 0.0108], ["Ge", "2a", 0, 0.3234, 0.319], ["Ge", "2b", 0.5, 0.1801, 0.6881]], "relaxed_in": "r²SCAN", "starting_structure": "a calculated one from the Open Quantum Materials Database"}, "values": {"plasma_frequency_eV": 2.82, "rms_fermi_velocity_1e5_m_per_s": 3.23, "resistivity_times_mean_free_path_1e-16_ohm_m2": 22.1, "lowest_plasma_frequency_eV": 1.67, "highest_plasma_frequency_eV": 3.39, "resistivity_times_mean_free_path_along_best_axis_1e-16_ohm_m2": 16.5, "resistivity_times_mean_free_path_along_worst_axis_1e-16_ohm_m2": 47.4}, "ground_state": {"method": "r²SCAN", "program": "dft", "energy_above_hull_meV_per_atom": 70, "magnetic_order": "antiferromagnetic"}, "notes_on_the_results": {"notes": ["The plasma frequency is 3.39 eV along c, 3.10 along a and 1.67 along b, with a root mean square of 2.82. On their own k-mesh, these sums have 0.43 states per eV and atom at the Fermi level.", "The resistivity times λ is 16.5 × 10⁻¹⁶ Ω m² along c, 18.5 along a and 47.4 along b, with a harmonic mean of 22.1."]}, "run_times": {"this_property": ["r²SCAN single point with band energies, 5 runs (16 atoms, 378 k-points, spin-polarised): from 38 s (bands at 70 k-points) to 2.6 min (bands at 320 k-points) on 16 vCPUs (AMD EPYC), summing to 9.1 min.", "BoltzTraP2, band interpolation and Boltzmann transport, 3 runs (16 atoms, 18 bands): from 4 s (70 irreducible k-points) to 6 s (411 irreducible k-points) on 4 vCPUs (Intel Xeon), summing to 14 s.", "Together these used 2.4 vCPU-hours."]}}